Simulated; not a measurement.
{"formula": "C14H12Cl2N2O2Os", "space_group": "C2/c", "property": "refractive index and optical absorption", "method": {"name": "r²SCAN+rVV10 by independent particles, moved to HSE06's gap, without excitons, local fields, phonons or spin–orbit coupling", "program": "dft", "known_error": "In our tests on three crystals of molecules or rare-gas atoms the refractive index was 6 to 9% too high, partly because their relaxed cells are denser than the measured ones."}, "notes": ["If p, d or f levels of Os form a band edge, spin–orbit coupling mixes them, which can brighten a weak or forbidden transition, though not one that parity forbids, and can shrink the spread between polarisations.", "If this gap lies between the filled and the empty d levels of Os, excitations within that shell can absorb light far below it.", "The onsets rest on HSE06's gap, which is too narrow in such crystals, and leave out excitons, which lower a real edge and so take back much of that error, or reverse it. In our two tests, that gap lay 0.3 and 0.4 eV above the measured edge of absorption.", "Coordinates of k are in the reciprocal axes of the conventional cell.", "The remaining notes are on the crystal's structure and ground state.", "In a crystal of molecules, the gap in r²SCAN+rVV10 was typically 35 to 45% narrower than by G₀W₀ in our tests.", "With spin–orbit coupling a gap in r²SCAN+rVV10 is usually too narrow, so it needn't be nearer the real one than the gap without."], "caution": "Some of these results are doubtful; see the notes after them.", "values": {"refractive_index_at_long_wavelengths": 1.88, "electronic_permittivity": 3.53, "refractive_index_at_589_nm": 1.95, "refractive_index_at_589_nm_by_polarisation": {"at 22° from c": 1.69, "along b": 2.01, "at 33° from a": 2.12}, "birefringence_at_long_wavelengths": 0.358, "birefringence_at_589_nm": 0.426, "abbe_number": 16, "onset_of_direct_absorption_at_1_per_μm_eV": 3.23, "onset_above_band_gap_eV": 0.01, "onset_of_direct_absorption_at_10_per_μm_eV": 4.04, "direct_absorption_at_589_nm_per_μm": 0, "efficiency_of_an_ideal_solar_cell_0.5_μm_thick_by_direct_absorption_percent": 2.4}, "structure": {"cell": {"a": 6.334, "b": 17.834, "c": 13.154, "beta": 100.94}, "sites": [["N", "8f", 0.2044, 0.0155, 0.2967], ["H", "8f", 0.0177, 0.4267, 0.6403], ["H", "8f", 0.0307, 0.2674, 0.102], ["H", "8f", 0.0463, 0.314, 0.987], ["H", "8f", 0.1225, 0.1696, 0.8161], ["H", "8f", 0.1812, 0.4625, 0.435], ["H", "8f", 0.1898, 0.3235, 0.4606], ["Os", "4e", 0, 0.1095, 0.25], ["C", "8f", 0.0177, 0.4559, 0.3928], ["C", "8f", 0.0151, 0.319, 0.4409], ["C", "8f", 0.0846, 0.3864, 0.1157], ["C", "8f", 0.0933, 0.4813, 0.65], ["C", "8f", 0.1084, 0.0525, 0.7812], ["C", "8f", 0.206, 0.1834, 0.2889], ["C", "8f", 0.2085, 0.1169, 0.8251], ["O", "8f", 0.1638, 0.2713, 0.6875], ["Cl", "8f", 0.081, 0.0994, 0.0785]], "relaxed_in": "r²SCAN+rVV10", "starting_structure": "a measured one from the Crystallography Open Database"}, "ground_state": {"method": "r²SCAN+rVV10", "program": "dft", "energy_above_hull_meV_per_atom": 202, "magnetic_order": "none"}, "notes_on_the_results": {"notes": ["Every transition is moved up by 0.88 eV, which makes the least direct gap 3.22 eV, as in HSE06. That is also its band gap.", "The transition across r²SCAN+rVV10's least direct gap, at the zone-boundary point k = (0.5, 0.5, 0), is weak: its Kane energy 2|p|²/m is 0.07 eV, as a mean over polarisations. That is summed over the 2 transitions within about 0.03 eV of the lowest. The first transition at that point whose mean Kane energy is 1 eV or more lies 0.83 eV higher.", "Some polarisation reaches 1 per μm at 3.22 eV, and at 4.07 eV all of them do, a spread of 0.86 eV. The first polarisation lies at 29° from a and the last at 26° from c, 82° apart. In between, the strongest absorption falls back to 0.12 per μm, at 3.93 eV.", "Up to 10 eV, the mean ε₂, smoothed by 0.1 eV, has 6 peaks, of which the lowest in energy and the most prominent are 0.59 at 3.5 eV, 3.0 at 4.2 eV, 4.3 at 6.5 eV and 4.5 at 7.2 eV.", "Spin–orbit coupling, which is left out, narrows the least direct gap by 0.13 eV, and may move the onsets by as much."]}, "run_times": {"this_property": ["HSE06 single point with band energies (66 atoms, 20 k-points, bands at 4 k-points): 48 s on 32 vCPUs (Intel Xeon).", "r²SCAN+rVV10 single point with independent-particle optics (66 atoms, 30 k-points, 299 bands, k·p interpolation between the k-points): 88 s on 16 vCPUs (Intel Xeon).", "r²SCAN+rVV10 single point with independent-particle optics (66 atoms, 30 k-points, 1 k-point for the optics, 98 empty bands): 46 s on 16 vCPUs (Intel Xeon).", "Together these used 61 vCPU-minutes."]}}